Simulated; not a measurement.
{"formula": "VPd14Ga", "space_group": "P4/mmm", "property": "relaxed structure and formation energy", "method": {"name": "r²SCAN", "program": "dft", "known_error": "On magnetic metals in our tests, it missed measured formation enthalpies by 0.08 eV per atom and volumes by 2% on average. Its competing phases and elements may have used any of our builds. Put on one zero, their energies agreed within 0.13 meV per atom in nine of ten, but about one magnetic run in fifty ended in another state."}, "notes": ["A learned potential took the relaxation's first steps, and DFT finished it. No distortion of lower symmetry was looked for, except any that an order of spins or orbitals brings, so the crystal may be unstable against one.", "The hull is built from a list of measured and predicted phases of these elements, in the same method. Most of those were relaxed by a learned potential and then loosely by DFT, which in a few left the potential's cell as it was.", "In our tests the cohesive energies of 22 transition metals missed by 0.4 eV per atom on average, and a compound carries its elements' errors in proportion.", "The states at the Fermi level are averaged over about 0.1 eV.", "A label such as Pd1 counts that element's sites, in the structure's order.", "The formation energy is relative to bcc V, fcc Pd (ferromagnetic in r²SCAN, unlike the real metal; the moments lower that metal by about 10 meV per Pd atom) and α-Ga.", "Our list of phases has no other structure of this formula, so none was compared.", "r²SCAN can give a metal moments that are too large, or that the real one lacks, and can choose the wrong order."], "values": {"formation_energy_eV_per_atom": -0.2, "energy_above_hull_meV_per_atom": 29, "cohesive_energy_eV_per_atom": 4.26, "band_gap_eV": 0.0, "states_at_fermi_level_per_eV_per_atom": 1.07, "unenhanced_sommerfeld_coefficient_mJ_per_K2_per_mol_of_atoms": 2.53, "density_g_per_cm3": 11.34, "volume_Å3_per_atom": 14.74, "magnetic_order": "ferromagnetic", "kind_of_order_is_decided_in_this_method": true, "net_moment_μB_per_formula_unit": 0.85, "dimensions_of_bonding": 3, "is_polar": false, "nearest_neighbours_Å": {"V–Pd": 2.7, "Pd–Ga": 2.71, "Pd–Pd": 2.71}, "neighbours": {"V": "12 Pd (8 at 2.70 and 4 at 2.76 Å) [cuboctahedron]", "Pd1, Pd2 and Pd3": "12 Pd at 2.76 to 2.80 Å [cuboctahedron]", "Pd4": "8 Pd at 2.71 Å, 2 V at 2.76 Å and 2 Ga at 2.76 Å [cuboctahedron]", "Pd5": "1 V at 2.70 Å, 10 Pd at 2.71 to 2.80 Å and 1 Ga at 2.71 Å [cuboctahedron]", "Ga": "12 Pd (8 at 2.71 and 4 at 2.76 Å) [cuboctahedron]"}, "shortest_distances_of_other_pairs_Å": {"V–Ga": 3.9}, "lowest_mixture_of_other_formulas": [{"formula": "VPd8", "space_group": "I4/mmm", "share_of_atoms": 0.5, "formation_energy_eV_per_atom": -0.173, "structure_is_by_analogy": true}, {"formula": "Pd5Ga", "space_group": "Pnma", "share_of_atoms": 0.375, "formation_energy_eV_per_atom": -0.351, "structure_is_by_analogy": true}, {"formula": "VPd17", "space_group": "C2/m", "share_of_atoms": 0.125, "formation_energy_eV_per_atom": -0.088, "structure_is_from": "our own calculations"}], "energy_above_that_mixture_meV_per_atom": 29}, "structure": {"cell": {"a": 5.514, "c": 7.756}, "sites": [["V", "1a", 0, 0, 0], ["Pd", "1b", 0, 0, 0.5], ["Pd", "1d", 0.5, 0.5, 0.5], ["Pd", "2e", 0, 0.5, 0.5], ["Pd", "2f", 0, 0.5, 0], ["Pd", "8r", 0.2489, 0.2489, 0.2421], ["Ga", "1c", 0.5, 0.5, 0]], "relaxed_in": "r²SCAN", "before_relaxation": {"source": "a calculated one from the Alexandria database", "space_group": "P4/mmm", "cell": {"a": 5.6, "c": 7.72}, "sites": [["V", "1a", 0, 0, 0], ["Pd", "1b", 0, 0, 0.5], ["Pd", "1d", 0.5, 0.5, 0.5], ["Pd", "2e", 0, 0.5, 0.5], ["Pd", "2f", 0, 0.5, 0], ["Pd", "8r", 0.2482, 0.2482, 0.2413], ["Ga", "1c", 0.5, 0.5, 0]]}}, "run_times": {"relaxation_and_ground_state": ["The learned potential PET-OMat, first guess at the structure, which DFT may not use (16 atoms): 10 s on 4 vCPUs (AMD EPYC).", "r²SCAN single point, 4 runs (16 atoms): from 10 s (245 k-points, light settings) to 22 s (192 k-points, spin-polarised, light settings) on 4 vCPUs (AMD EPYC), summing to 67 s.", "r²SCAN single point, 13 runs (spin-polarised): from 14 s (16 atoms, 245 k-points, light settings) to 12 min (64 atoms, 288 k-points) on 16 vCPUs, summing to 25 min.", "r²SCAN relaxation (16 atoms, 150 k-points, spin-polarised, 5 steps): 33 s on 16 vCPUs (Intel Xeon).", "r²SCAN single point with band energies (16 atoms, 1,152 k-points, bands at 100 k-points, spin-polarised): 2.5 min on 16 vCPUs (Intel Xeon).", "Together these used 7.5 vCPU-hours."]}}